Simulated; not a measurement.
{"formula": "BaLaCuSe3", "space_group": "Pnma", "property": "orbital make-up of the electronic states", "method": {"name": "r²SCAN+rVV10, with Löwdin's projections of the states", "program": "our DFT code", "known_error": "In our tests on 61 crystals, our DFT code and VASP agreed within 0.05 eV on a centre and 1 point on a share nine times in ten, but another choice of orbitals often changes a share by 10 to 60% of itself, and typically moves a centre by 0.1 eV, or by 0.3 for an early metal's d and 0.7 for a metal's p."}, "notes": ["Our DFT code projects the states on free atoms' orbitals, made orthogonal by Löwdin's method, and our own script averages over energy, so counts and shares are approximate.", "A shell's centre is the mean energy of the middle 80% of its filled states, over all its element's atoms, and its marks are the means around their 10% and 90% points. Its count includes its share of the bonds, so a formally empty shell has one too.", "Energies are from the valence-band top, and states are counted down to −12 eV, or −17 for Ba 5p, La 5d and Se 4p. A shell may have gaps between its marks, so its centre is a mean and needn't be a level. Weight in a distant band can pull a mark far out, and the centre too.", "The shares of the highest filled and the lowest empty state are means over any states that are degenerate with them. Those within 0.3 eV can differ, since a flatter band nearby can outweigh that state.", "The rest of the states lies in shells that aren't named, such as most elements' outer s, or in no orbital, as between the atoms. Most metals' empty p shells aren't projected on, so their neighbours' counts and shares take in part of that weight.", "The empty d shell of Ba is projected on for the shares, and not for the counts.", "The d shells of Ba and La are wide enough to take in part of the neighbours' states, so their weight in the filled states can be too high.", "The f shell of La is empty in the free atom, so its count is mixed in from other states, and its weight in the filled states depends much on the projection.", "r²SCAN puts the empty f levels of La too low, so their share of the lowest empty states can be too high.", "These states are calculated without spin–orbit coupling, which would split Ba 5p and Se 4p.", "The remaining notes are on the crystal's structure and ground state.", "A crystal with this formula and space group has been made, but this one began from another, predicted structure, and needn't have the same arrangement of atoms.", "r²SCAN+rVV10 puts Cu's and Ag's filled d levels too high, so such a compound's gap is typically 0.6 to 1.1 eV too narrow, and can close."], "structure": {"cell": {"a": 11.772, "b": 4.385, "c": 12.194}, "sites": [["Ba", "4c", 0.1863, 0.25, 0.0046], ["La", "4c", 0.013, 0.25, 0.6828], ["Cu", "4c", 0.2559, 0.25, 0.2909], ["Se", "4c", 0.1108, 0.25, 0.4404], ["Se", "4c", 0.2758, 0.25, 0.7026], ["Se", "4c", 0.4517, 0.25, 0.3533]], "relaxed_in": "r²SCAN+rVV10", "starting_structure": "a calculated one from the Open Quantum Materials Database"}, "values": {"filled_shells": {"Ba 5p": {"electrons_per_atom": 6.0, "centre_eV": -12.94, "lower_mark_eV": -13.7, "upper_mark_eV": -12.0}, "La 5d": {"electrons_per_atom": 1.8, "centre_eV": null, "lower_mark_eV": null, "upper_mark_eV": -1.2}, "La 4f": {"electrons_per_atom": 0.2, "centre_eV": -1.61, "lower_mark_eV": -3.3, "upper_mark_eV": -0.4}, "Cu 3d": {"electrons_per_atom": 9.8, "centre_eV": -1.85, "lower_mark_eV": -3.2, "upper_mark_eV": -0.6}, "Se 4p": {"electrons_per_atom": 5.0, "centre_eV": -2.65, "lower_mark_eV": -4.2, "upper_mark_eV": -0.8}}, "shares_within_0.3_eV_of_the_valence_band_top_percent": {"Se 4p": 51, "Cu 3d": 37, "Ba 5d": 5, "La 5d": 3, "La 4f": 2, "the rest": 3}, "shares_within_0.3_eV_of_the_conduction_band_bottom_percent": {"La 5d": 44, "Ba 5d": 35, "Se 4p": 6, "La 4f": 4, "Cu 3d": 4, "the rest": 7}, "shares_of_the_highest_filled_state_percent": {"Se 4p": 58, "Cu 3d": 31, "Ba 5d": 5, "La 5d": 3, "La 4f": 2, "the rest": 2}, "shares_of_the_lowest_empty_state_percent": {"La 5d": 41, "Ba 5d": 39, "Se 4p": 6, "Cu 3d": 6, "La 4f": 1, "the rest": 7}}, "ground_state": {"method": "r²SCAN+rVV10", "program": "our DFT code", "energy_above_hull_meV_per_atom": 0, "magnetic_order": "none"}, "notes_on_the_results": {"notes": ["Part of La 5d lies far down, among the s bands, which pull its lower mark down to −11.6 eV, and can pull its centre too, which comes out at −3.59 eV, so neither is given as a value.", "The highest energy at which Ba 5p holds most of the states is −12.72 eV, with no empty range between that and the next filled states."]}, "run_times": {"this_property": ["Our DFT code, r²SCAN+rVV10 single point with density of states, 2 runs (24 atoms, 54 k-points, 325-point k-mesh for the density of states): 54 s to 2.0 min each on 16 vCPUs.", "Of these, the runs added for the analysis of the shells (methods run: r²SCAN+rVV10) used 14 vCPU-minutes.", "Of these, the runs added for the analysis of the band edges (methods run: r²SCAN+rVV10) used 33 vCPU-minutes.", "A calculation may also rest on runs that weren't added for it."]}}